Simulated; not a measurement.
{"formula": "BaZn3F9", "space_group": "P6/mmm", "property": "relaxed structure and formation energy", "method": {"name": "r²SCAN", "program": "dft", "known_error": "On oxides and halides in our tests, it missed measured formation enthalpies by 0.07 eV per atom and volumes by 1% on average. Its competing phases and elements may have used any of our builds. Put on one zero, their energies agreed within 0.13 meV per atom in nine of ten, but about one magnetic run in fifty ended in another state."}, "notes": ["A learned potential took the relaxation's first steps, and DFT finished it. No distortion of lower symmetry was looked for, except any that an order of spins or orbitals brings, so the crystal may be unstable against one.", "The hull is built from a list of measured and predicted phases of these elements, in the same method. Most of those were relaxed by a learned potential and then loosely by DFT, which in a few left the potential's cell as it was.", "The states at the Fermi level are averaged over about 0.1 eV.", "A label such as F1 counts that element's sites, in the structure's order.", "The formation energy is relative to bcc Ba, hcp Zn and F₂ molecules.", "Our list of phases has no other structure of this formula, so none was compared.", "Without a U, r²SCAN can turn an insulating oxide or halide with moments into a metal.", "r²SCAN can give a metal moments that are too large, or that the real one lacks, and can choose the wrong order."], "caution": "Some of these results are doubtful; see the notes after them.", "values": {"formation_energy_eV_per_atom": -2.688, "energy_above_hull_meV_per_atom": 100, "cohesive_energy_eV_per_atom": 3.79, "band_gap_eV": 0.0, "states_at_fermi_level_per_eV_per_atom": 0.34, "unenhanced_sommerfeld_coefficient_mJ_per_K2_per_mol_of_atoms": 0.8, "density_g_per_cm3": 4.68, "volume_Å3_per_atom": 13.77, "magnetic_order": "ferromagnetic", "kind_of_order_is_decided_in_this_method": false, "net_moment_μB_per_formula_unit": 0.65, "dimensions_of_bonding": 3, "is_polar": false, "nearest_neighbours_Å": {"Zn–F": 1.93, "Ba–F": 3.09}, "neighbours": {"Ba": "12 F at 3.09 Å [6 more F at 3.66 Å]", "Zn": "6 F (2 at 1.93 and 4 at 1.98 Å) [ZnF₆ octahedron, angles 75 to 105°]", "F1": "2 Zn at 1.93 Å (180° apart)", "F2": "2 Zn at 1.98 Å (135° apart) and 2 Ba at 3.09 Å"}, "shortest_distances_of_other_pairs_Å": {"Zn–Zn": 3.66, "Ba–Ba": 3.86}, "lowest_mixture_of_other_formulas": [{"formula": "BaZn2F7", "space_group": "P2_1/c", "share_of_atoms": 0.769, "formation_energy_eV_per_atom": -2.846, "structure_is_by_analogy": true}, {"formula": "ZnF2", "space_group": "P4_2/mnm", "share_of_atoms": 0.231, "formation_energy_eV_per_atom": -2.591, "structure_is_from": "the Materials Project"}], "energy_above_that_mixture_meV_per_atom": 100}, "structure": {"cell": {"a": 7.319, "c": 3.859}, "sites": [["Ba", "1a", 0, 0, 0], ["Zn", "3g", 0.5, 0, 0.5], ["F", "3f", 0.5, 0, 0], ["F", "6m", 0.1907, 0.3814, 0.5]], "relaxed_in": "r²SCAN", "before_relaxation": {"source": "a calculated one from the Alexandria database", "space_group": "P6/mmm", "cell": {"a": 7.451, "c": 3.939}, "sites": [["Ba", "1a", 0, 0, 0], ["Zn", "3g", 0.5, 0, 0.5], ["F", "3f", 0.5, 0, 0], ["F", "6m", 0.1897, 0.3794, 0.5]]}}, "notes_on_the_results": {"notes": ["Through its 12 F, Ba shares faces with 2 Ba, and edges with 12 Zn. Through its 6 F, Zn shares edges with 4 Ba, and corners with 6 Zn (Zn–F–Zn 135 to 180°).", "The magnetic order is undecided, since no order with opposed spins was tried.", "Its Fermi level lies about 0.4 eV below a gap of about 4.4 eV, with 1 hole between them for every 13 atoms."]}, "run_times": {"relaxation_and_ground_state": ["The learned potential PET-MAD, first guess at the structure, which DFT may not use (13 atoms): 11 s on 4 vCPUs (AMD EPYC).", "r²SCAN single point, 5 runs (13 atoms): from 11 s (225 k-points, light settings) to 20 s (96 k-points, spin-polarised) on 4 vCPUs (Intel Xeon), summing to 79 s.", "r²SCAN single point (13 atoms, 637 k-points, spin-polarised): 14 s on 16 vCPUs (Intel Xeon).", "r²SCAN relaxation, 4 runs (13 atoms): from 9 s (250 k-points, spin-polarised, 4 steps) to 17 s (637 k-points, spin-polarised, 4 steps) on 16 vCPUs (Intel Xeon), summing to 49 s.", "r²SCAN single point with band energies, 2 runs (13 atoms, 637 k-points, spin-polarised): 18 s (bands at 12 k-points) and 24 s (bands at 128 k-points) on 16 vCPUs (Intel Xeon).", "Together these used 34 vCPU-minutes."]}}